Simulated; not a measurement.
{"material": "amorphous InGaZnO₄", "defect": "As in place of Ga", "method": "These results are calculated by density functional theory, in the hybrid HSE06 unless a key names another functional. The film is modelled by 6 periodic cells, with no surface, which were chosen from 8 for a low energy and a wide gap. First the learned potential PET-MAD-S 1.6 quenched them from the melt at about 60 K/ps, with springs to keep hot anions from pairing. r²SCAN then aged each by keeping whichever of over 100 local disturbances lowered it, and r²SCAN+rVV10 relaxed it to zero stress. Plain r²SCAN then relaxed its atoms once more. Each site is a random Ga atom of a cell. The film only relaxes about the defect, and isn't melted or annealed with it, so an impurity that was there during growth may be bonded otherwise. Our plane-wave PAW DFT code relaxed each charge at fixed volume and spin, first in r²SCAN (500 eV) from distorted starts and from the neighbouring charges' structures, and then in HSE06 (450 eV) from the best of those, at the k-point (¼, ¼, ¼), with Γ too for the band edges. Spin–orbit coupling and zero-point motion are left out. Charged cells have Kumagai and Oba's correction, and vertical levels that of Gake et al., both in our own code, with the film's dielectric constants from perturbation theory in r²SCAN, at Γ in one to three of its cells.", "known_error": "In our tests, mostly on vacancies, H and main-group guests in oxides and nitrides, a site's thermodynamic level in HSE06 moved by 0.05 eV in VASP at the same structures (root mean square), by 0.2 in a cell four times as large, and by 0.2 with 60% more starts, which moved a mean of six sites by 0.1. Most hardly moved, and a few by 1 eV or more. Those starts moved HSE06's vertical levels by 0.4 eV, and formation energies in both HSE06 and r²SCAN by 0.2, apart from two sites in Si₃N₄. Where we compared them, HSE06's gaps of such cells lay from about 1.5 eV under measured ones (SiO₂ and AlN) to about 1 over (Nb₂O₅), so whether a level near an edge is in a real film's gap isn't settled.", "check_against_measurements": "In HSE06, eleven vertical levels in amorphous oxides were 0.9 eV from measured absorption, photoemission and detrapping energies (root mean square), which misses our bar of 0.6, though an absorption also has the attraction that these leave out. The error in a change was 1.2 eV, against 2.1 for predicting none. HSE06's thermodynamic levels in two silicate glasses failed against redox potentials in melts: under 80% of pairs were in order, and changes were worse than predicting none. A melt compensates each charge and these cells don't, and the errors follow the defect's charge, by about 1 eV for each unit.", "definitions": "A level is the Fermi level at which two relaxed charges are equal in energy, whatever barrier lies between them. A vertical level keeps the atoms of its first charge, and has no attraction between electron and hole. Each method's edges are its own highest filled and lowest empty levels of the same cell with nothing added. They can be tail states, and they and the film's own traps can lie on the miscoordinated atoms that a fast quench leaves. U is the level at which a charge gains an electron less that at which it loses one. It is given only at sites where every carrier is on or beside the defect, and the spin on the As changes in both steps with no bond between anions made or broken, so its mean needn't be the difference of the mean levels. A carrier counts as spread if under about half of it lies in a sphere of 15 atoms' volume. So small a cell can't hold a shallow, hydrogen-like state. A state with no unpaired electron is spin-restricted. Each method has its own state of each charge, which is the lowest that it found, except that one with a spread carrier has to be 0.7 eV lower to count, and one with a carrier trapped elsewhere 0.5 eV. Charges that weren't tried can be lower, as the film itself can trap further carriers. A bond is any contact within 0.45 Å of the covalent radii's sum that no third atom bridges at over 80°. Formation energies have the Fermi level at the method's own valence edge, and exchange atoms with black As and α-Ga. They leave out what the glass itself gained, where undoing the defect shows a gain. If the As held all the change, its formal valence would be the charge plus 3. An atom's spin or share is that in its Voronoi cell.", "charges_tried": ["+2", "+1", "0", "−1"], "site": "2 of 6", "place_angstrom": [5.03, 8.96, 6.16], "bonds_of_the_Ga_that_was_there_in_r2scan": "O at 1.87, O at 1.87, O at 1.89, O at 1.91, O at 2.15 Å", "the_host_cells_atoms_by_number_of_bonds_in_r2scan": {"Ga": {"4": 6, "5": 8, "6": 1}, "In": {"5": 10, "6": 5}, "O": {"3": 24, "4": 36}, "Zn": {"4": 9, "5": 6}}, "structure_before_relaxing_made_from_the_r2scan_host": {"lattice_angstrom": [[10.762, 0.066, 0.097], [0.063, 10.805, 0.177], [0.095, 0.18, 10.939]], "positions_angstrom": {"Ga1": [2.59, 1.94, 9.95], "Ga2": [9.46, 5.18, 1.3], "Ga3": [8.39, 5.13, 3.94], "Ga4": [1.26, 4.55, 8.1], "Ga5": [6.29, 9.72, 11.12], "Ga6": [4.01, 0.73, 1.12], "Ga7": [6.74, 2.55, 2.58], "Ga8": [10.68, 6.8, 5.81], "Ga9": [8.2, 8.57, 4.91], "Ga10": [0.87, 7.82, 10.65], "Ga11": [3.27, 10.95, 4.59], "Ga12": [10.82, 9.31, 8.26], "Ga13": [10.84, 10.17, 5.41], "Ga14": [7.65, 3.0, 7.92], "In15": [9.28, 6.02, 9.02], "In16": [0.11, 2.49, 3.29], "In17": [4.53, 4.32, 8.61], "In18": [1.58, 4.73, 0.12], "In19": [3.79, 6.86, 1.08], "In20": [5.02, 1.25, 7.4], "In21": [2.47, 7.81, 7.76], "In22": [6.45, 4.66, 0.59], "In23": [7.12, 6.26, 6.6], "In24": [5.58, 7.35, 9.18], "In25": [9.94, 1.98, 0.24], "In26": [10.5, 1.49, 8.12], "In27": [7.66, 9.73, 8.04], "In28": [9.11, 10.71, 2.88], "In29": [1.54, -0.77, 1.87], "O30": [0.79, 1.58, 9.8], "O31": [6.65, 2.2, 6.33], "O32": [8.01, 4.81, 7.81], "O33": [10.56, 5.55, 7.14], "O34": [3.7, 5.92, 4.23], "O35": [1.93, 3.27, 3.97], "O36": [2.5, 5.78, 7.56], "O37": [8.74, 2.41, 9.47], "O38": [5.19, 3.3, 3.35], "O39": [0.21, 6.23, 1.0], "O40": [3.24, 0.99, 2.78], "O41": [0.17, 4.73, 9.59], "O42": [0.91, 6.65, 4.17], "O43": [9.47, 10.35, 9.03], "O44": [1.7, 10.01, 4.28], "O45": [2.45, 6.85, 10.43], "O46": [6.78, 5.02, 4.88], "O47": [5.78, 6.3, 1.88], "O48": [5.98, 2.78, 8.81], "O49": [10.55, 3.63, 1.44], "O50": [3.52, 1.16, 5.84], "O51": [9.92, 0.97, 4.46], "O52": [4.34, 8.73, 8.19], "O53": [4.11, 3.74, 6.53], "O54": [4.89, 8.53, 10.82], "O55": [5.25, 6.01, 7.52], "O56": [10.02, 9.07, 4.0], "O57": [6.51, 7.97, 5.59], "O58": [0.98, 3.03, 7.03], "O59": [4.65, 9.75, 4.46], "O60": [8.87, 6.41, 2.65], "O61": [7.66, 8.47, 0.38], "O62": [3.41, 2.37, 0.53], "O63": [7.3, 1.08, 3.52], "O64": [8.87, 6.82, 5.34], "O65": [8.54, 0.46, 0.73], "O66": [9.07, 2.29, 6.86], "O67": [7.85, 4.05, 2.41], "O68": [2.81, 10.54, 0.41], "O69": [7.53, 7.61, 8.38], "O70": [5.66, 10.69, 1.51], "O71": [9.84, 4.11, 4.41], "O72": [6.04, 10.35, 6.89], "O73": [6.3, 2.59, 0.79], "O74": [10.92, 0.94, 1.97], "O75": [0.5, 8.24, 6.59], "O76": [1.64, 9.1, 9.21], "O77": [10.29, 7.79, 9.43], "O78": [2.63, 3.78, 9.35], "O79": [3.59, 0.92, 8.82], "O80": [8.37, 5.52, 10.86], "O81": [0.57, 10.71, 7.01], "O82": [2.87, 4.91, 1.76], "O83": [3.44, 7.96, 5.93], "O84": [5.09, 5.59, 10.27], "O85": [6.61, 10.75, 9.64], "O86": [8.71, 9.92, 6.14], "O87": [10.83, 8.96, 1.07], "O88": [7.55, 9.1, 3.23], "O89": [2.63, 8.15, 2.28], "Zn90": [9.31, 9.74, 10.92], "Zn91": [3.38, 3.04, 2.48], "Zn92": [2.5, 2.79, 5.85], "Zn93": [7.36, 7.53, 2.01], "Zn94": [2.01, 5.19, 3.55], "Zn95": [7.1, 1.61, 10.35], "Zn96": [2.75, 7.88, 4.16], "Zn97": [6.07, 10.35, 3.41], "Zn98": [5.56, 3.35, 5.28], "Zn99": [5.35, 5.39, 3.52], "Zn100": [10.04, 3.86, 6.28], "Zn101": [10.63, 7.55, 2.73], "Zn102": [8.13, 1.13, 5.47], "Zn103": [3.49, 9.87, 9.66], "Zn104": [3.84, 5.79, 6.11], "As105": [5.03, 8.96, 6.16]}}, "gap_in_hse06_ev": 2.61, "gap_in_r2scan_ev": 1.39, "levels": [{"charges": "+2/+1", "above_valence_edge_in_hse06_ev": null, "below_conduction_edge_in_hse06_ev": null, "notes_on_hse06": ["Here there is no value, as a carrier is spread over the cell at charge +1."]}, {"charges": "+1/0", "above_valence_edge_in_hse06_ev": null, "below_conduction_edge_in_hse06_ev": null, "notes_on_hse06": ["Here there is no value, as a carrier is spread over the cell at charge +1."]}, {"charges": "0/−1", "above_valence_edge_in_hse06_ev": null, "below_conduction_edge_in_hse06_ev": null, "notes_on_hse06": ["Here there is no value, as a carrier is spread over the cell at charge −1."]}, {"charges": "+2/0", "above_valence_edge_in_hse06_ev": 2.71, "below_conduction_edge_in_hse06_ev": -0.1, "above_valence_edge_in_r2scan_ev": 1.68, "notes_on_hse06": ["Here it lies above the conduction edge, so charge 0 is at best metastable."]}], "vertical_levels": [{"from_charge": "0", "to_charge": "+1", "above_valence_edge_in_hse06_ev": 0.06, "below_conduction_edge_in_hse06_ev": 2.55}], "states_in_hse06": [{"charge": "+2", "unpaired_electrons": 0, "lowest_of_the_charges_tried_at_fermi_levels": "throughout the gap", "formation_energy_in_r2scan_ev": -0.7, "correction_included_in_hse06_ev": 0.62, "bonds_of_the_added_As": "O at 1.71, O at 1.73, O at 1.76, O at 1.80, O at 1.87 Å", "unpaired_electrons_tried_in_either_method": [0], "starts": {"HSE06": 1, "r²SCAN": 6}, "largest_force_ev_per_angstrom": 0.03, "relaxed_positions_of_atoms_that_moved_over_0.15_angstrom": {"Ga13": [10.95, 10.32, 5.31], "O38": [5.24, 3.45, 3.39], "O40": [3.76, 1.12, 2.93], "O44": [1.76, 10.15, 4.15], "O50": [3.38, 1.04, 5.96], "O52": [4.47, 8.58, 7.95], "O53": [4.15, 3.58, 6.59], "O54": [4.81, 8.56, 10.64], "O57": [6.25, 7.97, 5.69], "O59": [4.79, 9.81, 4.61], "O62": [3.26, 2.37, 0.6], "O64": [8.82, 6.97, 5.43], "O72": [5.87, 10.31, 6.89], "O83": [3.38, 8.33, 5.86], "O86": [8.52, 10.0, 6.16], "Zn104": [3.88, 5.53, 6.17]}}, {"charge": "+1", "unpaired_electrons": 1, "carriers": "some spread over the cell", "bonds_of_the_added_As": "O at 1.71, O at 1.74, O at 1.77, O at 1.81, O at 1.87 Å", "atoms_with_most_spin": [{"atom": "In16", "spin": 0.02, "from_the_added_atom_angstrom": 7.0, "bonds": "O at 2.09, O at 2.13, O at 2.14, O at 2.16, O at 2.20 Å"}], "unpaired_electrons_tried_in_either_method": [1], "starts": {"HSE06": 2, "r²SCAN": 11}, "largest_force_ev_per_angstrom": 0.013, "relaxed_positions_of_atoms_that_moved_over_0.15_angstrom": {"Ga13": [10.94, 10.32, 5.32], "O38": [5.24, 3.45, 3.39], "O40": [3.74, 1.12, 2.93], "O44": [1.76, 10.14, 4.16], "O50": [3.39, 1.04, 5.97], "O52": [4.47, 8.58, 7.96], "O53": [4.15, 3.58, 6.59], "O54": [4.8, 8.57, 10.64], "O57": [6.25, 7.97, 5.69], "O59": [4.78, 9.81, 4.6], "O62": [3.27, 2.37, 0.6], "O64": [8.82, 6.97, 5.43], "O72": [5.87, 10.31, 6.89], "O83": [3.38, 8.32, 5.87], "O86": [8.52, 10.0, 6.16], "Zn104": [3.87, 5.53, 6.17]}}, {"charge": "0", "unpaired_electrons": 0, "carriers": "on or beside the defect", "formation_energy_in_r2scan_ev": 2.66, "bonds_of_the_added_As": "O at 1.76, O at 1.76, O at 1.79 Å", "unpaired_electrons_tried_in_either_method": [0, 2], "starts": {"HSE06": 1, "r²SCAN": 19}, "largest_force_ev_per_angstrom": 0.029, "relaxed_positions_of_atoms_that_moved_over_0.15_angstrom": {"Ga1": [2.56, 2.11, 9.87], "Ga5": [6.22, 9.7, 10.92], "Ga7": [6.73, 2.72, 2.6], "Ga8": [10.69, 6.67, 5.89], "Ga9": [8.43, 8.63, 4.83], "Ga11": [3.38, 10.82, 4.59], "Ga12": [10.64, 9.22, 8.26], "Ga13": [11.21, 10.26, 5.27], "In15": [9.3, 5.84, 9.07], "In17": [4.72, 4.25, 8.64], "In20": [5.06, 0.99, 7.52], "In21": [2.35, 8.17, 7.36], "In22": [6.44, 4.83, 0.64], "In24": [5.3, 7.37, 9.1], "In29": [1.35, -0.79, 1.77], "O31": [6.65, 2.01, 6.43], "O32": [7.83, 4.8, 7.96], "O33": [10.44, 5.39, 7.18], "O34": [3.72, 6.14, 4.38], "O36": [2.25, 6.06, 7.26], "O38": [5.25, 3.51, 3.46], "O40": [4.08, 1.03, 2.93], "O44": [1.68, 10.93, 3.88], "O50": [3.69, 1.07, 5.85], "O52": [4.04, 8.78, 8.3], "O56": [10.23, 9.15, 4.0], "O57": [6.64, 7.91, 5.33], "O59": [4.83, 9.59, 4.29], "O62": [3.13, 2.31, 0.63], "O63": [7.31, 1.23, 3.47], "O68": [2.84, 10.4, 0.56], "O69": [7.28, 7.65, 8.31], "O70": [5.74, 10.84, 1.19], "O72": [5.92, 10.08, 6.7], "O73": [6.23, 2.78, 0.84], "O74": [10.8, 0.97, 1.84], "O75": [0.27, 8.15, 6.66], "O76": [1.46, 9.05, 9.17], "O77": [10.12, 7.7, 9.44], "O78": [2.74, 3.91, 9.27], "O83": [2.41, 9.17, 5.49], "O85": [6.5, 10.73, 9.39], "O88": [7.67, 9.26, 3.21], "O89": [2.4, 8.12, 2.34], "Zn91": [3.53, 3.02, 2.56], "Zn92": [2.6, 2.63, 5.88], "Zn96": [2.61, 7.79, 4.2], "Zn97": [6.07, 10.59, 3.17], "Zn98": [5.64, 3.23, 5.37], "Zn99": [5.41, 5.53, 3.66], "Zn100": [10.19, 3.73, 6.17], "Zn103": [3.21, 9.87, 9.71], "Zn104": [3.77, 5.6, 6.19], "As105": [5.17, 8.74, 5.83]}}, {"charge": "−1", "unpaired_electrons": 1, "carriers": "some spread over the cell", "bonds_of_the_added_As": "O at 1.76, O at 1.76, O at 1.79 Å", "atoms_with_most_spin": [{"atom": "In19", "spin": 0.03, "from_the_added_atom_angstrom": 5.2, "bonds": "O at 2.12, O at 2.13, O at 2.13, O at 2.24, O at 2.27 Å"}], "unpaired_electrons_tried_in_either_method": [1], "starts": {"HSE06": 2, "r²SCAN": 28}, "largest_force_ev_per_angstrom": 0.025, "relaxed_positions_of_atoms_that_moved_over_0.15_angstrom": {"Ga1": [2.56, 2.11, 9.87], "Ga5": [6.22, 9.7, 10.92], "Ga7": [6.73, 2.72, 2.6], "Ga8": [10.69, 6.67, 5.9], "Ga9": [8.43, 8.63, 4.83], "Ga11": [3.38, 10.82, 4.6], "Ga12": [10.64, 9.23, 8.26], "Ga13": [11.2, 10.28, 5.27], "In15": [9.29, 5.84, 9.07], "In17": [4.72, 4.25, 8.64], "In19": [3.71, 6.95, 1.17], "In20": [5.06, 0.99, 7.52], "In21": [2.35, 8.17, 7.36], "In22": [6.43, 4.84, 0.64], "In24": [5.3, 7.37, 9.1], "In29": [1.34, -0.78, 1.77], "O31": [6.65, 2.01, 6.43], "O32": [7.83, 4.79, 7.96], "O33": [10.43, 5.39, 7.18], "O34": [3.72, 6.15, 4.38], "O36": [2.24, 6.06, 7.26], "O38": [5.25, 3.51, 3.46], "O40": [4.08, 1.02, 2.94], "O44": [1.67, 10.94, 3.88], "O47": [5.76, 6.42, 1.96], "O50": [3.68, 1.06, 5.86], "O52": [4.04, 8.79, 8.3], "O56": [10.23, 9.15, 4.0], "O57": [6.64, 7.91, 5.33], "O59": [4.82, 9.59, 4.29], "O62": [3.14, 2.31, 0.63], "O68": [2.84, 10.4, 0.57], "O69": [7.28, 7.65, 8.31], "O70": [5.74, 10.83, 1.2], "O72": [5.92, 10.08, 6.69], "O73": [6.23, 2.78, 0.84], "O74": [10.8, 0.98, 1.84], "O75": [0.27, 8.15, 6.66], "O76": [1.46, 9.05, 9.17], "O77": [10.12, 7.7, 9.43], "O78": [2.74, 3.91, 9.27], "O83": [2.41, 9.18, 5.5], "O85": [6.49, 10.73, 9.39], "O88": [7.67, 9.26, 3.21], "O89": [2.37, 8.13, 2.35], "Zn91": [3.53, 3.02, 2.56], "Zn92": [2.59, 2.63, 5.88], "Zn96": [2.61, 7.79, 4.2], "Zn97": [6.07, 10.59, 3.18], "Zn98": [5.64, 3.24, 5.37], "Zn99": [5.41, 5.53, 3.65], "Zn100": [10.2, 3.73, 6.17], "Zn103": [3.21, 9.87, 9.71], "Zn104": [3.77, 5.59, 6.19], "As105": [5.17, 8.74, 5.82]}}]}